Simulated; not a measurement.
{"formula": "BaMgO2", "space_group": "P4/nmm", "property": "refractive index and optical absorption", "method": {"name": "r²SCAN by independent particles, moved to HSE06's gap, without excitons, local fields, phonons or spin–orbit coupling", "program": "dft", "known_error": "In our tests on 54 crystals with direct gaps over 1.2 eV, it missed the refractive index measured below the gap by 3% on average, while Abbe numbers were about a quarter too high, and absorption near the edge was often only half the measured."}, "notes": ["The onsets rest on HSE06's gap, which is too narrow in such oxides, and leave out excitons, which lower a real edge and so take back some of that error: little of it in MgO, and more than all of it in cubic Li₂O.", "The remaining notes are on the crystal's structure and ground state.", "The gap in r²SCAN is typically 20 to 30% too narrow, by our tests."], "values": {"refractive_index_at_long_wavelengths": 1.87, "electronic_permittivity": 3.48, "refractive_index_at_589_nm": 1.9, "refractive_index_at_589_nm_by_polarisation": {"across c": 1.88, "along c": 1.93}, "birefringence_at_long_wavelengths": 0.047, "birefringence_at_589_nm": 0.051, "abbe_number": 39, "onset_of_direct_absorption_at_1_per_μm_eV": 4.72, "onset_above_band_gap_eV": 0.53, "onset_of_direct_absorption_at_10_per_μm_eV": 6.02, "direct_absorption_at_589_nm_per_μm": 0, "efficiency_of_an_ideal_solar_cell_0.5_μm_thick_by_direct_absorption_percent": 0.0}, "structure": {"origin_choice": 2, "cell": {"a": 3.935, "c": 7.8}, "sites": [["Ba", "2c", 0.25, 0.25, 0.3226], ["Mg", "2c", 0.25, 0.25, 0.9211], ["O", "2a", 0.75, 0.25, 0], ["O", "2c", 0.25, 0.25, 0.661]], "relaxed_in": "r²SCAN", "starting_structure": "a calculated one from the Alexandria database"}, "ground_state": {"method": "r²SCAN", "program": "dft", "energy_above_hull_meV_per_atom": 35, "magnetic_order": "none"}, "notes_on_the_results": {"notes": ["Every transition is moved up by 1.01 eV, which makes the least direct gap 4.35 eV, as in HSE06. The band gap in HSE06 is 4.19 eV, and without phonons nothing is absorbed between the two.", "The transition across r²SCAN's least direct gap, at Γ, is forbidden or nearly so: its Kane energy 2|p|²/m is under 0.01 eV. The first transition at that point whose mean Kane energy is 1 eV or more lies 1.65 eV higher.", "Direct absorption that is under 1 per μm, but can still matter in a thick piece, begins at the least direct gap of 4.35 eV.", "Some polarisation reaches 1 per μm at 4.68 eV, and at 5.16 eV all of them do, a spread of 0.48 eV. By axis, it is first reached at 4.68 eV across c and 5.16 eV along c.", "Up to 11 eV, the mean ε₂, smoothed, has a peak of 6.0 at 8.7 eV."]}, "run_times": {"this_property": ["HSE06 single point with band energies (8 atoms, 75 k-points, bands at 3 k-points): 20 s on 16 vCPUs (AMD EPYC).", "r²SCAN single point with independent-particle optics, 2 runs (8 atoms, 128 k-points): 6 s (1 k-point for the optics, 24 empty bands) and 77 s (36 empty bands) on 4 vCPUs (AMD EPYC).", "Together these used 11 vCPU-minutes."]}}